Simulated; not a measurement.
{"formula": "Cs6PbS4", "space_group": "P6_3mc", "property": "refractive index and optical absorption", "method": {"name": "r²SCAN+rVV10 by independent particles, moved to HSE06's gap, without excitons, local fields, phonons or spin–orbit coupling", "program": "dft", "known_error": "In our tests on 54 crystals with direct gaps over 1.2 eV, it missed the refractive index measured below the gap by 3% on average, while Abbe numbers were about a quarter too high, and absorption near the edge was often only half the measured."}, "notes": ["If p, d or f levels of Pb form a band edge, spin–orbit coupling mixes them, which can brighten a weak or forbidden transition, though not one that parity forbids, and can shrink the spread between polarisations.", "The onsets share the error of HSE06's gap. In our tests on 150 semiconductors to which it gave 1 to 4 eV, HSE06 missed the measured gap by 0.3 eV on average, and was up to about 1 eV too narrow in ionic ones."], "caution": "Some of these results are doubtful; see the notes after them.", "structure": {"cell": {"a": 11.214, "c": 7.949}, "sites": [["Cs", "6c", 0.1477, 0.8523, 0], ["Cs", "6c", 0.4731, 0.5269, 0.3039], ["Pb", "2b", "1/3", "2/3", 0.6754], ["S", "2b", "1/3", "2/3", 0.0205], ["S", "6c", 0.1898, 0.8102, 0.5804]], "relaxed_in": "r²SCAN+rVV10", "starting_structure": "a guess, made by putting other elements into another crystal's structure, and relaxing or resizing it with learned potentials"}, "values": {"refractive_index_at_long_wavelengths": 2.07, "electronic_permittivity": 4.29, "refractive_index_at_589_nm": 2.24, "refractive_index_at_589_nm_by_polarisation": {"across c": 2.27, "along c": 2.18}, "birefringence_at_long_wavelengths": 0.037, "birefringence_at_589_nm": 0.09, "abbe_number": null, "onset_of_direct_absorption_at_1_per_μm_eV": 2.53, "onset_above_band_gap_eV": 0.01, "onset_of_direct_absorption_at_10_per_μm_eV": 3.47, "direct_absorption_at_589_nm_per_μm": 0, "efficiency_of_an_ideal_solar_cell_0.5_μm_thick_by_direct_absorption_percent": 11.9}, "ground_state": {"method": "r²SCAN+rVV10", "program": "dft", "energy_above_hull_meV_per_atom": 0, "magnetic_order": "none"}, "notes_on_the_results": {"notes": ["Every transition is moved up by 0.58 eV, which makes the least direct gap 2.53 eV, as in HSE06. That is also its band gap, to within 0.02 eV.", "The transition across r²SCAN+rVV10's least direct gap, at K, is weak: its Kane energy 2|p|²/m is 0.61 eV, as a mean over polarisations (0.91 across c and 0.00 along c). That is summed over the 2 transitions within about 0.03 eV of the lowest. The first transition at that point whose mean Kane energy is 1 eV or more lies 1.17 eV higher.", "Some polarisation reaches 1 per μm at 2.53 eV, and at 2.66 eV all of them do, a spread of 0.14 eV. By axis, it is first reached at 2.53 eV across c and 2.66 eV along c.", "Up to 10 eV, the mean ε₂, smoothed by 0.1 eV, has peaks of 1.4 at 2.7 eV, 3.0 at 3.6 eV, 5.6 at 5.2 eV and 6.1 at 5.8 eV.", "The mean index rises by 0.4317 from 656 to 486 nm, for an Abbe number of 2.9, which doesn't count, since the crystal absorbs at or near those wavelengths.", "Sunlight (AM1.5G) offers 6.0 mA/cm² above the band gap of 2.51 eV, of which a film 500 nm thick on a mirror, with no reflection at its front, absorbs 5.9. With only the radiative loss of a perfect absorber with that gap, a film's efficiency would be 11.9%.", "Spin–orbit coupling, which is left out, narrows the least direct gap by 0.11 eV, and may move the onsets by as much.", "The remaining notes are on the crystal's structure and ground state.", "Spin–orbit coupling narrows the gap in r²SCAN+rVV10 little, if at all. In our tests on such compounds of Pb, Bi or Po, that gap was typically 20 to 30% narrower than HSE06's, which may itself be too wide."]}, "run_times": {"this_property": ["HSE06 single point with band energies (22 atoms, 12 k-points, bands at 4 k-points): 39 s on 32 vCPUs (Intel Xeon).", "r²SCAN+rVV10 single point with independent-particle optics (22 atoms, 36 k-points, 236 bands, k·p interpolation between the k-points): 4.0 min on 4 vCPUs (Intel Xeon).", "r²SCAN+rVV10 single point with independent-particle optics (22 atoms, 36 k-points, 1 k-point for the optics, 47 empty bands): 2.7 min on 4 vCPUs (Intel Xeon).", "Together these used 47 vCPU-minutes."]}}